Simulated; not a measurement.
{"formula": "GaAlAs2", "space_group": "P-4m2", "property": "point defect", "of": {"defect": "O on As's site"}, "method": {"name": "r²SCAN supercell at one k-point, searched from several starting structures in PBEsol, corrected for its size, and set against HSE06's band edges, with the energies of the states that are stable or nearly so from a larger supercell of 96 atoms", "program": "VASP 6.6.1, with our DFT code for the band edges and the permittivity, and pydefect 0.10.1 for the correction", "known_error": "Twenty donors' levels were 0.15 eV from measured ones on average, but the seven deeper than 0.1 eV were 0.4 off and the worst 1.4; formation energies were 0.5 eV off for Schottky and Frenkel pairs, nearly all in halides, and a like calculation of neutral oxygen vacancies was 0.8 eV off; those tests had no larger supercell."}, "notes": ["Charges from +1 to −3 were calculated, in a supercell of 48 atoms whose images lie 10.6 Å apart. There, at one mean-value k-point, away from Γ, VASP relaxed 19 defect structures with PBEsol, and then, with r²SCAN, the best at each charge that the defect held. A relaxation stops, often at its first step in the second functional, once it is predicted to gain under 4 meV more in the first or 8 meV in the second, and that gain is counted. One that runs out of steps may have up to 50 meV left. The size correction (after Kumagai and Oba) uses a static permittivity of 11.7 to 11.8 by axis.", "O₂ is taken as no richer than at 1000 K and 1 bar, and all else is at 0 K.", "The remaining notes are on the crystal's structure and ground state.", "The gap in r²SCAN is typically 20 to 30% too narrow, by our tests."], "caution": "Some of these results are doubtful; see the notes after them.", "structure": {"cell": {"a": 4.013, "c": 5.668}, "sites": [["Ga", "1a", 0, 0, 0], ["Al", "1c", 0.5, 0.5, 0.5], ["As", "2g", 0, 0.5, 0.2507]], "relaxed_in": "r²SCAN", "starting_structure": "an ordered model of a disordered alloy, made by putting other elements into a structure from the Materials Project or the Crystallography Open Database and relaxing it with the learned potential PET-OMat"}, "values": {"host_band_gap_eV": 1.84, "stable_charges": [1, -1], "transition_levels": [{"charges": "+1/-1", "above_valence_band_eV": 1.07, "below_conduction_band_eV": 0.77}], "formation_energy_with_fermi_level_at_valence_band_top_eV": {"+1": 1.87, "-1": 4.01, "-2": 5.92, "-3": 8.55}, "formation_energy_with_fermi_level_in_mid_gap_eV": 2.79, "growth_for_these_energies": {"favours_the_defect": "most", "chemical_potentials_from_elements_at_0_K_eV": {"O": -5.28, "As": -0.91}, "in_equilibrium_with": ["elemental Ga", "solid GaAs from the Materials Project", "solid Al₂O₃ from the Materials Project"]}}, "ground_state": {"method": "r²SCAN", "program": "our DFT code", "energy_above_hull_meV_per_atom": 4, "magnetic_order": "none"}, "notes_on_the_results": {"notes": ["Aligned by the mean electrostatic potential, HSE06's valence-band top lies 0.20 eV below r²SCAN's, and its conduction-band bottom 0.19 eV above r²SCAN's, whose gap is 1.45 eV with the supercell's settings. Unless it is said below, a deep level stays put while those edges move, so its depth changes by that edge's shift.", "With r²SCAN, VASP also relaxed the states that are stable or nearly so in a larger supercell, of 96 atoms whose images lie 13.9 Å apart, and corrected them likewise. That changed their energies by +0.08 eV at +1, +0.08 eV at 0, +0.07 eV at 0 with the electron trapped, +0.06 eV at −1 and −0.22 eV at −2. The results include those changes, while the structures, the relaxation that follows a capture and any other state's energy are the first cell's. Counting from the valence-band top, the first cell alone gave (+1/−1) at 1.08 eV.", "The level (+1/−1) takes more than one electron at once (negative U), and there the charge 0 lies 0.15 eV higher with its electron self-trapped (and its self-interaction taken out).", "At a charge of +1, it has 2 Al at 1.76 Å, where As had 2 Al at 2.45 Å and 2 Ga at 2.46 Å, and lies 0.7 Å off the site. At a charge of −1, it has 2 Al at 1.74 Å, where As had 2 Al at 2.45 Å and 2 Ga at 2.46 Å, and lies 1.1 Å off the site.", "These energies put the crystal 4 meV per atom above its competing phases of other formulas, which is within the functional's error, so it is taken as level with them, which narrows the chemical potentials' range or fixes them.", "The following capture's numbers are only for information, and aren't settled, since one of its two states is never stable. At a charge of 0 the defect can capture a hole from the valence-band top, which frees 1.22 eV. The atoms then move, by 4.6 amu^½ Å in mass-weighted distance, and give 0.47 eV to phonons, so the emission peaks at 0.75 eV. Of that relaxation, 0.04 eV is the correction for the cell's size, mostly for the ions' polarisation beyond it. The motion and its forces are only those within the cell. By the forces that set off that motion, the phonons' mean energy is 23 meV, and so the Huang–Rhys factor is 20. That makes the band 0.25 eV wide at half its height in the cold, and 0.38 eV at 300 K. The two states' parabolas cross 0.30 eV up, which is the classical barrier to capture without light. Any error in HSE06's gap passes into these energies. This capture is at the level (+1/0), 1.22 eV above the valence-band top and 0.62 eV below the conduction-band bottom. That isn't among the levels above, since the state at a charge of 0 misses being stable by 0.15 eV where it comes nearest. In that state the electron traps itself. 35% of its orbital is on one Ga, with 8% on one O, 16% in all on two As and 7% on another Ga nearby. The first Ga's 3 bonds to As, of 2.41 Å, lengthen by 0.08 Å. The Ga moves 0.48 Å relative to those neighbours.", "With the Fermi level at the valence-band top, the formation energy is 3.08 eV at a charge of 0. By these runs that charge is never stable.", "The size correction reaches 1.7 eV in the first supercell, so the energy at a charge of −3 is less sure. Only the nearest neighbours are listed, so longer bonds may be left out.", "Another form of this crystal is 1 meV per atom lower, so this one may be unstable to a distortion that this supercell can't hold."]}, "run_times": {"this_property": ["Our DFT code, r²SCAN single point (4 atoms, 96 k-points): 5 s on 4 vCPUs (AMD EPYC).", "Our DFT code, HSE06 single point with band energies (4 atoms, 245 k-points, bands at 2 k-points): 21 s on 16 vCPUs (AMD EPYC).", "Our DFT code, r²SCAN single point with band energies (4 atoms, 245 k-points, bands at 4 k-points): 5 s on 4 vCPUs (AMD EPYC).", "Our DFT code, r²SCAN DFPT Γ-point phonons, permittivity and Born charges with their ground state (4 atoms, 150 k-points, 968-point k-mesh for the density and further k-points of its own for the field's response): 52 s on 4 vCPUs (AMD EPYC).", "pydefect, finite-size charge corrections, 27 runs: 2 to 3 s each on 4 vCPUs, summing to 65 s.", "Its runs, timed or not, include those on the perfect crystal, and any on an element, but not those behind its hull of competing phases."]}}